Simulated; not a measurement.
{"film": "IrSi", "face": "IrSi(011)", "precursor": "Ir(Me-amd)(CO)2", "co_reactants": ["SiH2Cl2"], "abbreviations": {"HMe-amd": "N,N'-dimethylacetamidine, C4H10N2", "Me-amd": "N,N'-dimethylacetamidinate, C4H9N2"}, "about": "A calculated cycle of thermal atomic layer deposition (ALD), in growth on one face of the film itself, so it says nothing of nucleation on another material. Its values are calculated, and use a measurement only where they say so. The precursor and the process may never have been tried, and volatility wasn't calculated. * marks an adsorbed species, (g) a gas and (s) a solid. Formulas show which atoms are joined, and no multiple bonds.", "caveat": "In rev-vdW-DF2's tests of this slab with Cl, CO and an adatom, a finer k-mesh than the energies' moved an energy of adsorption by up to 0.03 eV (1.6%), and more held layers by 0.07 eV (4.1%), where the percentages are of those energies' mean size.", "series": ["Thermal ALD on IrSi(011) with SiH2Cl2, in which the metal's precursor changes", "Thermal ALD on IrSi(011) from Ir(Me-amd)(CO)2, in which the co-reactant changes", "Thermal ALD from Ir(Me-amd)(CO)2 and SiH2Cl2, in which the film or its face changes"], "conditions": "Ir(Me-amd)(CO)2 at 10 Pa for 2 s, then SiH2Cl2 at 100 Pa for 10 s, each followed by 5 s in vacuum.", "method": {"slab": "The slab was cut from the crystal at rev-vdW-DF2's lattice (a = 5.556, b = 3.295, c = 6.265 Å), and is 7.4 Å thick, with its lowest 50% of atoms held and Si outermost. In rev-vdW-DF2 it had the lowest surface energy, by only 1 to 3%, of 38 endings of 9 low-index faces that aren't polar, each in its smallest cell, at chemical potentials midway between those of the film's equilibria with its two neighbouring solids.", "dft": "Plane-wave PAW DFT in our DFT code. Each adsorbed fragment and each step was calculated alone on a slab about 11 to 14 Å wide. Learned potentials proposed poses and paths, and rev-vdW-DF2 gave the structures and the adsorbates' harmonic vibrations. r²SCAN+rVV10, optB88-vdW and RPBE are single points on those. optB88-vdW is close kin to rev-vdW-DF2, so their agreement shows little. RPBE has no dispersion, and can leave a molecule unbound on those structures, which acts as a false barrier to its landing, so its kinetics means little for bulky precursors.", "network": "The steps were listed by rule: the loss of each ligand, the scissions of small fragments, chosen transfers of H and of ligands, and the ways to volatile products. A step outside that list may be faster. A metal complex or silane that any of our cycles doses is taken only in the pose in which it lands, even where a step makes it on the face. Some have a form that is lower by 0.2 to about 2 eV, so such a step can be far too slow. A larger ligand breaks down only by the one or two routes that a rough search with the learned potential PET-MAD found easiest, and takes H in one order. That choice matters: for one Ru precursor, adding other cycles' carbon fragments cut the growth 7 to 600 times, and the precursor's own deposition thousands of times.", "rates": "Harmonic transition-state theory, on the adsorbates' own modes less a saddle's lowest, with those under 50 cm⁻¹ raised to that, and ideal gases with their full entropy. There's no tunnelling, and equivalent paths count once. Diffusion and a molecule's landing in its adsorbed state are assumed to have no barrier. An atom joins or leaves a solid, with no barrier, as a bare adatom. On a flat face a lone one usually lies well above the solid, so the last ligand may leave more easily at a real step or island. A metal atom can also do so with one of the face's O, as at a kink, and in a further run with one halogen. Either can give etching, which may or may not be real. Where DFT's layers of a compound film's own elements, or of Al or Zn, gather into islands, atoms also pass straight between those and the solids, which can speed etching as well as growth, though a step's values are a lone adatom's. Other atoms first have to leave theirs.", "simulation": "Our own mean-field rate equations, with 15 sites a nm² and nothing fitted to measurements, ran from the clean face for up to 100 cycles. Residues can go on building up for thousands, so even a growth that isn't marked as still changing may later fall, or stop. By-products never return, one with a metal, Si or B but no C or H leaves no faster than its vapour pressure in that functional allows (where it isn't also a reactant, and the calculated solids and 100 Pa of O2 can make it up; RPBE's is often many powers of ten above the others', and can give false etching), and the face keeps its structure. In a cycle, residues stay on top and block the face, and a solid that their chemical potentials favour is only noted. The precursor was also run by itself, on the steps that all its cycles on this face share, and once more with its metal's carbides, nitrides, oxides and phosphides free to grow and one atomic layer of the film within reach. Any carbon of its own can also become graphite, with no barrier, in a third such run, and in no other. In those three its own O, and its N except on a nitride, are crowded as its other fragments are. No other solid has a surface of its own, so the model can miss the growth of an oxide that ends a real window. The cycles ended sooner only where they repeated exactly, or were very slow to integrate. Any others are marked as still changing if their deposit varied by over 5% plus 0.005 atoms a nm² in the last 30, unless they swing. A swing's mean can depend on the time steps. The metal and each calculated compound of the film's two elements can grow, with no barrier to nucleation or to mixing, though a bare metal atom reaches a compound only through its pure solid, and one atomic layer of the earlier film can react in each cycle, or in the whole of a reactant's run by itself. Many windows rest on that depth. Si or B that nothing takes up stays adsorbed, so its dose limits itself by assumption. Bare foreign adatoms that are under 1e-20 a site name no solid, unless the face also holds islands of them, or bare carbon chains. A gas whose solids weren't calculated is assumed to have another halide's vapour pressure: IrCl3 takes IrI3's. In rev-vdW-DF2 at 300 °C, 37 pairs of one metal's like chlorides, bromides and iodides, of which at least one was under 100 Pa, differed by a mean 0.8 powers of ten (6% of the free energy of vaporisation), and Mo's and Rh's fluorides by up to 4.", "crowding": "A fragment's binding weakens as in DFT's layers of it, or of one with the same two or more atoms other than H, and steeply beyond the densest, which a small cell can make too sharp for a large ligand. Any other, and NH3, is raised by the layer's spreading pressure times its van der Waals footprint, and if it's volatile by at most its binding. Any attraction in DFT's layers is left out, unless single atoms gather into islands. A gas with a calculated vapour pressure counts as volatile above 1e-4 Pa, a sharp switch that can itself start or stop the growth. Only this cycle's own layers lend their curves, so another cycle on this face may crowd the same fragment differently. A molecule that may lie on top of the layer takes almost no room, so one that evaporates slowly can pile up past a layer. A metal complex's saddle is raised as its reactants are, and any other by the mean of its two sides. There are no hydrogen bonds between unlike species, so NH3 and H2O are hindered too much. In 5678 of our rev-vdW-DF2 calculations of a fragment or a saddle in a layer of another, made after this rule was chosen, the mean rise was 0.52 eV, and 0.80 eV by this rule, whose mean error was 0.50 eV (77% of the rises' mean size). 40% of those layers were of O, CO, Cl or F, and 75% on pure metals. A full layer can jam, since a step's products need their whole size in it, which can give a false lack of growth. Growth can be very sensitive to those sizes: making one residue 7% smaller cut one cycle's a hundredfold, and giving fragments that differ only in H their own sizes, in place of one, moved some onsets by over 200 K, in several functionals alike. The model also assumes that H crowds only H, that bare metal atoms crowd only each other, that a co-reactant's own O, N, halogen, Si, B, Al or Zn species crowd only each other (but for O beside a halide or oxide precursor), and that all the rest crowd each other. In DFT's layers those groups do crowd each other. The assumption stands in for a real layer's defects and for reactions on top of it, so the groups' amounts can add up to more than a real face holds. One further run has a single group. Where a layer was calculated in two cells, and its lone fragment binds more strongly in the wider one than in the narrower, that gain is left out, as is any smaller repulsion."}, "checks_against_measurements": ["This model missed our pass mark against published processes (70% of each outcome right, and temperatures within 50 K, better than guessing their median and 75% in order). So did an earlier version, whose cases guided its changes. It ran at its own doses, on flat faces, and is fitted to no case, but wasn't built blind to any. Growth counted, self-limited or not, at any temperature that the paper tried, unless one foreign solid stayed favoured. The figures are rev-vdW-DF2's. Its new cases are too few for a pass. Of 6 processes that grew the metal, it grew it in 3, but all of those are just old cases with one more dose. In 6 that grew an oxide or a nitride, it grew no metal, but nothing else either. For 7 precursors, its temperatures of decomposition were a mean 219 K from the published ones (42% of the absolute temperature; +162 K with its sign), or 120 K (23%; +40 K) if their carbon can become graphite, against 85 K for guessing their median. Many of the published ones are only upper bounds, and one is disputed. On the old cases, which are no test of the changes, it grew the metal in 19 of the 24 that did (RPBE in 4, and rev-vdW-DF2 in 2 if every adsorbate crowds every other), and wrongly in 3 of the 11 that didn't. It was off by 78 K (16%; +58 K) in 18 lowest reported temperatures of growth, against 47 K for guessing, and by 267 K (50%; +255 K) in 8 of decomposition, or 126 K (24%; +37 K) with graphite, against 86 K. Temperatures outside 50 to 650 °C count as those ends, and without graphite 9 of the 15 precursors didn't decompose below 650 °C. Most of the processes that grew the metal burn the ligands of Ru, Rh or Ir, and none confirms the model's growth from a chloride, or of a silicide or an aluminide.", "Against the tabulated enthalpies of 26 whole reactions of 12 precursors (halides, carbonyls and RuO₄), for each molecule of precursor, the mean absolute error was 1.57 eV (47% of the mean size) in rev-vdW-DF2, 1.59 (47%) in r²SCAN+rVV10, 1.94 (57%) in optB88-vdW and 1.76 (52%) in RPBE. Every one was too far uphill in every method, so the methods' spread doesn't show this error. VASP repeated three of them in all but RPBE, and was a further 0.05 to 0.36 eV uphill (2% to 13% of the error). In rev-vdW-DF2, 93 differences between them of over 0.3 eV (5.1 on average) were 15% off, and 95% had the right sign. So rev-vdW-DF2 missed our pass mark (0.5 eV and 15%). For 3 that burn two precursors' ligands, the mean absolute error was 5.53 eV (8.9% of the mean size) in rev-vdW-DF2, 4.46 (7.1%) in r²SCAN+rVV10, 5.67 (9.1%) in optB88-vdW and 4.88 (7.8%) in RPBE. So rev-vdW-DF2 missed our pass mark (the same).", "Against 15 barriers of small molecules on Ru, Rh, Ir and NiAl, derived from measurements (three are those of functionals that match molecular beams, one of them RPBE), the mean absolute error was 0.41 eV (46% of the mean size) in rev-vdW-DF2, 0.50 (55%) in r²SCAN+rVV10, 0.35 (39%) in optB88-vdW and 0.16 (18%) in RPBE. On average rev-vdW-DF2 put the 7 from the gas 0.56 eV (77%) too low, the 5 splittings on the surface 0.29 eV (31%) too low and the 3 recombinations 0.28 eV (22%) too high. In rev-vdW-DF2, 29 differences between them of over 0.2 eV (0.87 on average) were 58% off, and 86% had the right sign. So rev-vdW-DF2 missed our pass mark (0.2 eV and 25%, with differences under 50% off and 85% right in sign). RPBE met it. Trends between faces are barely tested. No measured case had a halogen, a precursor or a large ligand, or was on Mo or a silicide.", "Against 9 binding energies of H, O and small molecules on Ru, Rh and Ir, derived from measurements, the mean absolute error was 0.33 eV (29% of the mean size) in rev-vdW-DF2, 0.49 (43%) in r²SCAN+rVV10, 0.33 (29%) in optB88-vdW and 0.29 (25%) in RPBE. In rev-vdW-DF2, all of them were too strong. RPBE's error is mostly that of NH₃ and two alkanes, which it binds too weakly or not at all. In rev-vdW-DF2, 7 differences between them of over 0.2 eV (0.61 on average) were 25% off, and 100% had the right sign. So rev-vdW-DF2 missed our pass mark (0.2 eV and 25%, with differences under 50% off and 85% right in sign). Trends between faces are barely tested. No measured case had a halogen, a precursor or a large ligand, or was on Mo or a compound."], "this_network": {"fragments": 95, "steps": {"with a saddle": 142, "with no saddle on their lowest proposed path": 8, "with an estimated top": 4, "dropped, since a fragment of theirs falls apart by itself": 1}, "layers": 23}, "how_steps_are_given": "Each functional's list is the reaction energy and the barrier (electronic, in eV), and log10 of the rate constant per second at 200, 300 and 400 °C. All are for the bare face, and count from reactants that lie apart, so crowding changes them. A rate is the constant times each reactant's coverage, and a landing's is for one site at its dose's pressure. The bonds and the prefactor are rev-vdW-DF2's, and the prefactor goes with the electronic barrier at 300 °C. The lists of fastest steps rank only scissions, chosen transfers and desorption, and not additions or most other reverse steps, which may be faster.", "cycle": {"simulation": "rev-vdW-DF2's at 175 °C", "outcome": "growth, with solid C favoured; the deposit rises steeply with a longer dose of Ir(Me-amd)(CO)2, to several layers", "its mean cycle's balance for each Ir atom, to two figures, without traces but with side reactions, which an endless supply of gas can make huge": "Ir(Me-amd)(CO)2(g) + 0.72 SiH2Cl2(g) → 0.13 Ir3Si(s) + 0.58 IrSi(s) + 0.73 CH3CHNCH3(g) + 0.26 CH3NCCH2(g) + 0.69 CH2NH(g) + 0.3 HCN(g) + 2 CO(g) + 0.063 H2(g) + 1.4 HCl(g)", "route": "One closed route along that cycle's net flows, for one unit of IrSi. Others run beside it, so its net reaction needn't be the balance.", "net": {"reaction": "Ir(Me-amd)(CO)2(g) + SiH2Cl2(g) → IrSi(s) + 1/2 CH3CHNCH3(g) + 1/2 CH3NCCH2(g) + CH2NH(g) + 2 CO(g) + 2 HCl(g)", "electronic energy, and free energy at 200, 300 and 400 °C with each gas at 1 bar, in eV": {"rev-vdW-DF2": [3.17, 0.2, -0.35, -0.91], "r²SCAN+rVV10": [3.33, 0.36, -0.19, -0.74], "optB88-vdW": [3.33, 0.37, -0.19, -0.74], "RPBE": [2.89, -0.08, -0.64, -1.19]}, "agreement": "The functionals agree on the sign at 300 °C, where they differ by up to 0.45 eV, or 131% of its mean size.", "by_other_methods": {"about": "Enthalpy at 298 K, partly from measurement. The gases and the solid's free atoms are in each method, in Gaussians, with rev-vdW-DF2's vibrations. The atoms condense by their elements' measured enthalpies of sublimation (CRC Handbook, 2000), and a compound forms from its elements in rev-vdW-DF2. It has no spin–orbit coupling, whose lowering of a heavy atom would put deposition further downhill. No rate or simulation uses it. Against the tabulated enthalpies of 12 reductions of gaseous halides and oxides by H₂, the mean absolute error was 0.46 eV (20% of the mean size) in ωB97M-V, 0.55 (23%) in ωB97M(2) and 0.35 (15%) in CCSD(T). So ωB97M-V missed our pass mark (0.5 eV and 15%). On the 26 reactions by which the slabs' methods were checked, the mean absolute error was 0.72 eV (21% of the mean size) in ωB97M-V, 0.85 (25%) in ωB97M(2) and 0.32 (9.4%) in CCSD(T). On the 3 that burn ligands, the mean absolute error was 1.68 eV (2.7% of the mean size) in ωB97M-V, 1.68 (2.7%) in ωB97M(2) and 0.32 (2.1%) in CCSD(T) (on the 1 that gave a value). No scored case had Rh or Ir.", "enthalpy_at_25_°C_eV": {"CCSD(T)": 2.49, "ωB97M-V": 2.33, "ωB97M(2)": 3.1}}}, "doses": [{"dose": "Ir(Me-amd)(CO)2", "sum": "Ir(Me-amd)(CO)2(g) + SiCl2* → Ir(CO)* + SiClN(C(CH3)(NCH3))(CH3)* + CO(g) + Cl*", "steps": [{"step": "Ir(Me-amd)(CO)2(g) → Ir(Me-amd)(CO)2*", "rev-vdW-DF2": [-3.57, 0.0, 3.6, 3.6, 3.6], "r²SCAN+rVV10": [-4.15, 0.0, 3.6, 3.6, 3.6], "optB88-vdW": [-3.42, 0.0, 3.6, 3.6, 3.6], "RPBE": [-1.42, 0.0, 3.6, 3.6, 3.6]}, {"step": "Ir(Me-amd)(CO)2* → Ir(CO)2* + Me-amd*", "rev-vdW-DF2": [-0.89, 0.22, 10.3, 10.7, 11.0], "r²SCAN+rVV10": [-0.98, 0.24, 10.0, 10.5, 10.8], "optB88-vdW": [-0.94, 0.22, 10.3, 10.7, 11.0], "RPBE": [-1.31, 0.25, 10.0, 10.5, 10.8], "bonds_at_the_saddle": "Ir–N 2.69 Å", "log10_prefactor": 12.6}, {"step": "Me-amd* + SiCl2* → SiCl2N(C(CH3)(NCH3))(CH3)*", "rev-vdW-DF2": [0.22, 0.79, 3.4, 4.8, 5.8], "r²SCAN+rVV10": [0.28, 0.77, 3.7, 5.0, 5.9], "optB88-vdW": [0.16, 0.93, 2.0, 3.6, 4.8], "RPBE": [0.52, 1.5, -4.1, -1.4, 0.5], "bonds_at_the_saddle": "N–Si 2.56 Å", "log10_prefactor": 11.8}, {"step": "SiCl2N(C(CH3)(NCH3))(CH3)* → SiClN(C(CH3)(NCH3))(CH3)* + Cl*", "rev-vdW-DF2": [-0.74, 0.03, 12.1, 12.1, 12.2], "r²SCAN+rVV10": [-0.85, 0.06, 11.7, 11.8, 11.9], "optB88-vdW": [-0.69, 0.08, 11.5, 11.6, 11.7], "RPBE": [-0.94, 0.1, 11.3, 11.5, 11.6], "bonds_at_the_saddle": "Si–Cl 2.33 Å", "log10_prefactor": 12.3}, {"step": "Ir(CO)2* → Ir(CO)* + CO*", "rev-vdW-DF2": [0.51, 1.22, -0.7, 1.5, 3.1], "r²SCAN+rVV10": [0.63, 1.43, -2.9, -0.3, 1.6], "optB88-vdW": [0.49, 1.14, 0.1, 2.2, 3.7], "RPBE": [0.55, 1.2, -0.5, 1.7, 3.2], "bonds_at_the_saddle": "Ir–C 3.02 Å", "log10_prefactor": 12.3}, {"step": "CO* → CO(g)", "rev-vdW-DF2": [1.51, 1.51, 0.9, 3.5, 5.4], "r²SCAN+rVV10": [1.62, 1.62, -0.3, 2.5, 4.5], "optB88-vdW": [1.44, 1.44, 1.6, 4.1, 5.9], "RPBE": [1.07, 1.07, 5.5, 7.3, 8.6], "log10_prefactor": 16.8}]}, {"dose": "SiH2Cl2", "sum": "Ir(CO)* + SiClN(C(CH3)(NCH3))(CH3)* + SiH2Cl2(g) + Cl* → IrSi(s) + 1/2 CH3CHNCH3(g) + 1/2 CH3NCCH2(g) + CH2NH(g) + SiCl2* + CO(g) + 2 HCl(g)", "steps": [{"step": "SiClN(C(CH3)(NCH3))(CH3)* → Me-amd* + SiCl*", "rev-vdW-DF2": [0.49, 0.96, 2.4, 4.1, 5.3], "r²SCAN+rVV10": [0.54, 1.14, 0.5, 2.6, 4.0], "optB88-vdW": [0.54, 0.98, 2.2, 4.0, 5.3], "RPBE": [0.18, 1.08, 1.1, 3.1, 4.5], "bonds_at_the_saddle": "N–Si 2.44 Å", "log10_prefactor": 12.6}, {"step": "SiH2Cl2(g) → SiH2Cl2*", "rev-vdW-DF2": [-0.44, 0.0, 4.9, 4.9, 4.8], "r²SCAN+rVV10": [-0.51, 0.0, 4.9, 4.9, 4.8], "optB88-vdW": [-0.49, 0.0, 4.9, 4.9, 4.8], "RPBE": [0.24, 0.24, -1.1, -0.4, 0.1]}, {"step": "SiH2Cl2* → SiHCl2* + H*", "rev-vdW-DF2": [-1.63, 0.04, 11.9, 12.0, 12.0], "r²SCAN+rVV10": [-1.97, 0.01, 12.2, 12.2, 12.2], "optB88-vdW": [-1.38, 0.09, 11.3, 11.5, 11.6], "RPBE": [-1.35, 0.13, 10.9, 11.1, 11.3], "bonds_at_the_saddle": "Si–H 1.57 Å", "log10_prefactor": 12.3}, {"step": "SiHCl2* → SiCl2* + H*", "rev-vdW-DF2": [-0.29, 0.45, 8.6, 9.4, 9.9], "r²SCAN+rVV10": [-0.38, 0.48, 8.2, 9.1, 9.7], "optB88-vdW": [-0.28, 0.39, 9.1, 9.9, 10.4], "RPBE": [-0.27, 0.43, 8.7, 9.5, 10.1], "bonds_at_the_saddle": "Si–H 3.04 Å", "log10_prefactor": 13.3}, {"step": "SiCl* → Cl* + Si*", "rev-vdW-DF2": [-0.21, 0.41, 8.2, 9.0, 9.5], "r²SCAN+rVV10": [-0.24, 0.5, 7.3, 8.2, 8.8], "optB88-vdW": [-0.2, 0.36, 8.8, 9.5, 9.9], "RPBE": [-0.13, 0.58, 6.4, 7.5, 8.2], "bonds_at_the_saddle": "Si–Cl 2.14 Å", "log10_prefactor": 12.6}, {"step": "Ir(CO)* + Me-amd* → Ir(Me-amd)(CO)*", "rev-vdW-DF2": [0.07, 0.61, 6.1, 7.2, 8.0], "r²SCAN+rVV10": [0.09, 0.71, 5.0, 6.3, 7.2], "optB88-vdW": [0.09, 0.57, 6.5, 7.6, 8.3], "RPBE": [0.3, 0.94, 2.5, 4.3, 5.5], "bonds_at_the_saddle": "Ir–N 3.03 Å", "log10_prefactor": 12.5}, {"step": "Ir(Me-amd)(CO)* → Ir(Me-amd)* + CO*", "rev-vdW-DF2": [0.57, 1.25, -0.4, 1.9, 3.5], "r²SCAN+rVV10": [0.63, 1.47, -2.7, 0.0, 1.9], "optB88-vdW": [0.58, 1.2, 0.1, 2.4, 3.9], "RPBE": [0.6, 1.25, -0.4, 2.0, 3.6], "bonds_at_the_saddle": "Ir–C 2.56 Å", "log10_prefactor": 12.9}, {"step": "Ir(Me-amd)* → Ir* + Me-amd*", "rev-vdW-DF2": [0.34, 0.87, 3.3, 4.9, 6.1], "r²SCAN+rVV10": [0.4, 1.0, 1.9, 3.8, 5.1], "optB88-vdW": [0.27, 0.82, 3.9, 5.4, 6.4], "RPBE": [0.21, 0.98, 2.2, 4.0, 5.3], "bonds_at_the_saddle": "Ir–N 3.33 Å", "log10_prefactor": 12.6}, {"step": "Me-amd* → CH3CNCH3* + CH3N*", "rev-vdW-DF2": [0.52, 0.92, 3.7, 5.3, 6.4], "r²SCAN+rVV10": [0.46, 0.8, 5.0, 6.4, 7.3], "optB88-vdW": [0.63, 1.08, 2.0, 3.9, 5.2], "RPBE": [0.88, 1.33, -0.7, 1.6, 3.3], "bonds_at_the_saddle": "C–N 2.01 Å", "log10_prefactor": 13.4}, {"step": "CH3CNCH3* → CH3NCCH2* + H*", "times": "1/2", "rev-vdW-DF2": [0.34, 1.14, 1.9, 3.7, 5.0], "r²SCAN+rVV10": [0.14, 1.1, 2.3, 4.1, 5.3], "optB88-vdW": [0.49, 1.28, 0.4, 2.5, 4.0], "RPBE": [0.45, 1.34, -0.3, 1.9, 3.5], "bonds_at_the_saddle": "C–H 1.71 Å", "log10_prefactor": 13.7}, {"step": "CH3NCCH2* → CH3NCCH2(g)", "times": "1/2", "rev-vdW-DF2": [2.64, 2.64, -8.2, -3.5, -0.2], "r²SCAN+rVV10": [3.08, 3.08, -12.9, -7.3, -3.5], "optB88-vdW": [2.5, 2.5, -6.6, -2.2, 0.9], "RPBE": [1.62, 1.62, 2.7, 5.5, 7.5], "log10_prefactor": 19.8}, {"step": "CH3N* → CH2N* + H*", "rev-vdW-DF2": [-0.02, 0.45, 9.3, 9.9, 10.3], "r²SCAN+rVV10": [-0.12, 0.34, 10.5, 10.9, 11.1], "optB88-vdW": [-0.07, 0.52, 8.5, 9.2, 9.7], "RPBE": [-0.29, 0.4, 9.8, 10.3, 10.7], "bonds_at_the_saddle": "C–H 1.55 Å", "log10_prefactor": 13.8}, {"step": "CH3CNCH3* + H* → CH3CHNCH3*", "times": "1/2", "rev-vdW-DF2": [0.36, 0.73, 5.0, 6.3, 7.2], "r²SCAN+rVV10": [0.53, 0.91, 3.1, 4.7, 5.9], "optB88-vdW": [0.25, 0.69, 5.4, 6.6, 7.5], "RPBE": [0.25, 0.78, 4.5, 5.9, 6.8], "bonds_at_the_saddle": "C–H 1.53 Å", "log10_prefactor": 12.7}, {"step": "CH3CHNCH3* → CH3CHNCH3(g)", "times": "1/2", "rev-vdW-DF2": [1.69, 1.69, 0.1, 3.0, 5.1], "r²SCAN+rVV10": [1.97, 1.97, -2.8, 0.6, 3.0], "optB88-vdW": [1.7, 1.7, 0.1, 3.0, 5.1], "RPBE": [0.72, 0.72, 10.5, 11.6, 12.4], "log10_prefactor": 17.9}, {"step": "CH2N* + H* → CH2NH*", "rev-vdW-DF2": [-0.45, 0.61, 6.1, 7.2, 8.0], "r²SCAN+rVV10": [-0.43, 0.71, 5.1, 6.3, 7.2], "optB88-vdW": [-0.42, 0.66, 5.6, 6.7, 7.6], "RPBE": [-0.27, 0.67, 5.5, 6.7, 7.5], "bonds_at_the_saddle": "N–H 1.39 Å", "log10_prefactor": 12.5}, {"step": "CH2NH* → CH2NH(g)", "rev-vdW-DF2": [1.7, 1.7, 0.9, 3.8, 5.9], "r²SCAN+rVV10": [1.98, 1.98, -2.1, 1.4, 3.8], "optB88-vdW": [1.63, 1.63, 1.6, 4.4, 6.4], "RPBE": [0.96, 0.96, 8.7, 10.3, 11.4], "log10_prefactor": 18.8}, {"step": "CO* → CO(g)", "values": "as above"}, {"step": "Cl* + H* → HCl*", "times": "2", "rev-vdW-DF2": [1.39, 1.47, -1.6, 1.0, 2.8], "r²SCAN+rVV10": [1.67, 1.75, -4.6, -1.4, 0.7], "optB88-vdW": [1.33, 1.43, -1.2, 1.3, 3.1], "RPBE": [1.32, 1.55, -2.4, 0.3, 2.2], "bonds_at_the_saddle": "Cl–H 1.55 Å", "log10_prefactor": 13.9}, {"step": "HCl* → HCl(g)", "times": "2", "rev-vdW-DF2": [0.34, 0.34, 10.9, 11.4, 11.7], "r²SCAN+rVV10": [0.39, 0.39, 10.3, 10.9, 11.4], "optB88-vdW": [0.36, 0.36, 10.6, 11.2, 11.6], "RPBE": [0.0, 0.0, 13.0, 13.1, 13.1], "log10_prefactor": 14.4}, {"step": "Ir* → Ir(s)", "reaction_energy_eV": {"rev-vdW-DF2": -1.2, "r²SCAN+rVV10": -1.33, "optB88-vdW": -1.1, "RPBE": -1.08}}, {"step": "Ir(s) + Si* → IrSi(s)", "reaction_energy_eV": {"rev-vdW-DF2": -0.79, "r²SCAN+rVV10": -0.95, "optB88-vdW": -0.81, "RPBE": -0.82}}]}]}, "competing_reactions": {"fastest_steps_of_each_reactant_and_ligand": {"Ir(Me-amd)(CO)2*": [{"step": "Ir(Me-amd)(CO)2* → Ir(CO)2* + Me-amd*", "values": "as above"}, {"step": "Ir(Me-amd)(CO)2* + H* → Ir(CO)2* + HMe-amd*", "rev-vdW-DF2": [-0.64, 0.48, 8.0, 8.8, 9.4], "r²SCAN+rVV10": [-0.57, 0.54, 7.4, 8.3, 9.0], "optB88-vdW": [-0.73, 0.5, 7.8, 8.6, 9.2], "RPBE": [-1.16, 0.43, 8.6, 9.3, 9.8], "bonds_at_the_saddle": "Ir–N 2.31 Å, N–H 1.43 Å", "log10_prefactor": 13.1}, {"step": "Ir(Me-amd)(CO)2* → Ir(Me-amd)(CO)* + CO*", "rev-vdW-DF2": [-0.31, 0.63, 6.8, 8.0, 8.8], "r²SCAN+rVV10": [-0.26, 0.79, 5.1, 6.6, 7.7], "optB88-vdW": [-0.36, 0.53, 7.9, 8.9, 9.6], "RPBE": [-0.46, 0.47, 8.5, 9.4, 10.1], "bonds_at_the_saddle": "Ir–C 2.49 Å", "log10_prefactor": 13.6}, {"step": "Ir(Me-amd)(CO)2* → Ir(Me-amd)(CO)2(g)", "rev-vdW-DF2": [3.57, 3.57, -16.1, -9.6, -5.1], "r²SCAN+rVV10": [4.15, 4.15, -22.3, -14.7, -9.5], "optB88-vdW": [3.42, 3.42, -14.6, -8.3, -4.0], "RPBE": [1.42, 1.42, 6.7, 9.2, 11.0], "log10_prefactor": 21.7}], "SiH2Cl2*": [{"step": "SiH2Cl2* → SiH2Cl* + Cl*", "note": "Its lowest proposed path had no saddle. Any further barrier is the height of a pose on that path over the lowest one. In DFT further bonds parted beyond its top.", "rev-vdW-DF2": [-1.77, 0.02, 13.0, 13.1, 13.1], "r²SCAN+rVV10": [-2.05, 0.03, 12.8, 13.0, 13.1], "optB88-vdW": [-1.59, 0.01, 13.0, 13.1, 13.1], "RPBE": [-1.56, 0.0, 13.0, 13.1, 13.1], "log10_prefactor": 13.3}, {"step": "SiH2Cl2* → SiH2Cl2(g)", "rev-vdW-DF2": [0.44, 0.44, 11.6, 12.3, 12.8], "r²SCAN+rVV10": [0.51, 0.51, 10.9, 11.7, 12.2], "optB88-vdW": [0.49, 0.49, 11.2, 11.9, 12.4], "RPBE": [-0.24, 0.0, 13.0, 13.1, 13.1], "log10_prefactor": 16.2}, {"step": "SiH2Cl2* → SiHCl2* + H*", "values": "as above"}], "Me-amd*": [{"step": "Me-amd* → CH3CNCH3* + CH3N*", "values": "as above"}, {"step": "Me-amd* → CH3NC(CH2)NCH3* + H*", "rev-vdW-DF2": [0.65, 1.2, 1.8, 3.7, 5.1], "r²SCAN+rVV10": [0.52, 1.26, 1.2, 3.2, 4.6], "optB88-vdW": [0.77, 1.25, 1.3, 3.3, 4.7], "RPBE": [1.13, 1.56, -2.0, 0.6, 2.4], "bonds_at_the_saddle": "C–H 1.48 Å", "log10_prefactor": 14.3}], "CO*": [{"step": "CO* → CO(g)", "values": "as above"}, {"step": "CO* → C* + O*", "rev-vdW-DF2": [1.82, 2.46, -13.0, -8.5, -5.4], "r²SCAN+rVV10": [1.65, 2.65, -15.1, -10.2, -6.8], "optB88-vdW": [1.86, 2.35, -11.9, -7.6, -4.6], "RPBE": [1.94, 2.48, -13.2, -8.7, -5.5], "bonds_at_the_saddle": "C–O 2.24 Å", "log10_prefactor": 13.1}]}, "the_precursor_alone": {"about": "One dose and purge of the precursor on the clean face at 400 °C, in rev-vdW-DF2's simulation.", "gases_given_off_less_taken_up_per_nm2": {"CO(g)": 6400, "Ir(Me-amd)(CO)2(g)": -3200, "CH2NH(g)": 2600, "CH3NCCH2(g)": 1800, "CH3CHNCH3(g)": 1100, "H2(g)": 540, "HCN(g)": 320}, "left_on_each_nm2": {}, "one_of_its_routes": "Ir(Me-amd)(CO)2(g) → Ir(s) + 1/2 CH3CHNCH3(g) + 1/2 CH3NCCH2(g) + CH2NH(g) + 2 CO(g)", "steps": [{"step": "Ir(Me-amd)(CO)2(g) → Ir(Me-amd)(CO)2*", "values": "as above"}, {"step": "Ir(Me-amd)(CO)2* → Ir(CO)2* + Me-amd*", "values": "as above"}, {"step": "Ir(CO)2* → Ir(CO)* + CO*", "values": "as above"}, {"step": "Ir(CO)* + Me-amd* → Ir(Me-amd)(CO)*", "values": "as above"}, {"step": "Ir(Me-amd)(CO)* → Ir(Me-amd)* + CO*", "values": "as above"}, {"step": "Ir(Me-amd)* → Ir* + Me-amd*", "values": "as above"}, {"step": "Me-amd* → CH3CNCH3* + CH3N*", "values": "as above"}, {"step": "CH3CNCH3* → CH3NCCH2* + H*", "times": "1/2", "values": "as above"}, {"step": "CH3NCCH2* → CH3NCCH2(g)", "times": "1/2", "values": "as above"}, {"step": "CH3N* → CH2N* + H*", "values": "as above"}, {"step": "CH3CNCH3* + H* → CH3CHNCH3*", "times": "1/2", "values": "as above"}, {"step": "CH3CHNCH3* → CH3CHNCH3(g)", "times": "1/2", "values": "as above"}, {"step": "CH2N* + H* → CH2NH*", "values": "as above"}, {"step": "CH2NH* → CH2NH(g)", "values": "as above"}, {"step": "CO* → CO(g)", "times": "2", "values": "as above"}, {"step": "Ir* → Ir(s)", "values": "as above"}]}, "by_thermodynamics": {"about": "Each reactant's most favourable overall reaction by itself or with the film, whatever its rate, among the calculated solids and this network's gases, by rev-vdW-DF2's free energy at 300 °C.", "Ir(Me-amd)(CO)2": {"reaction": "17/4 IrSi(s) + Ir(Me-amd)(CO)2(g) → 7/4 Ir3Si(s) + 1/2 Si3N4(s) + SiO2(s) + 15/4 C(s) + 9/4 CH4(g)", "electronic energy, and free energy at 200, 300 and 400 °C with each gas at 1 bar, in eV": {"rev-vdW-DF2": [-8.65, -8.55, -8.51, -8.45], "r²SCAN+rVV10": [-9.5, -9.4, -9.36, -9.3], "optB88-vdW": [-9.03, -8.93, -8.88, -8.83], "RPBE": [-6.35, -6.26, -6.21, -6.15]}, "agreement": "The functionals agree on the sign at 300 °C, where they differ by up to 3.15 eV, or 38% of its mean size."}, "SiH2Cl2": {"reaction": "2 IrSi(s) + SiH2Cl2(g) → 1/2 Ir4Si5(s) + 1/2 SiCl4(g) + H2(g)", "electronic energy, and free energy at 200, 300 and 400 °C with each gas at 1 bar, in eV": {"rev-vdW-DF2": [-0.34, -0.47, -0.5, -0.52], "r²SCAN+rVV10": [-0.38, -0.51, -0.53, -0.55], "optB88-vdW": [-0.29, -0.42, -0.44, -0.46], "RPBE": [-0.22, -0.35, -0.37, -0.39]}, "agreement": "The functionals agree on the sign at 300 °C, where they differ by up to 0.16 eV, or 35% of its mean size."}}, "decomposition_in_the_gas": {"method": "Single points in Gaussian bases in our DFT code, on PBE0-D3(BJ) structures, for the single steps that a search with the learned potential OrbMol-v2 found likeliest. Saddles have transition-state theory's rates, and bonds that break without one a ceiling, from rejoining at every collision. The rates are for 10 Pa of the vapour in 100 Pa of N2, and are forward ones alone, so less is lost where the products rejoin. Surfaces, chains and routes of several steps aren't counted, and can be far faster. Against 5 measured rates of silanes' and aluminium alkyls' eliminations at high pressure, the rates were off by a mean factor of 18.1 in ωB97M-V, 19.8 in PBE0-D3(BJ) and 86.0 in r²SCAN-D4. As free-energy barriers, in ωB97M-V, 8 differences between them of over 0.2 eV (0.68 on average) were 29% off, and 100% had the right sign. So ωB97M-V missed our pass mark (tenfold, with differences under 50% off and 85% right in sign). No transition metal's rate was checked, nor the slowing at low pressure. These rates aren't in the simulation.", "Ir(Me-amd)(CO)2": {"fastest_at_400_°C": "Ir(Me-amd)(CO)2 → Ir(Me-amd)(CO) + CO", "log10 of a ceiling on the calculated channels' forward rate per second at 200, 300 and 400 °C": {"ωB97M-V": [-10.6, -5.5, -1.9], "PBE0-D3(BJ)": [-13.8, -8.2, -4.2], "r²SCAN-D4": [-14.9, -9.1, -5.0], "ωB97M(2)": [-12.5, -7.1, -3.3], "CCSD(T)": [-11.4, -6.2, -2.5]}}, "SiH2Cl2": {"fastest_at_400_°C": "SiH2Cl2 → SiHCl + HCl", "log10 of the calculated channels' forward rate per second at 200, 300 and 400 °C": {"ωB97M-V": [-18.9, -13.3, -9.4], "PBE0-D3(BJ)": [-17.4, -12.1, -8.4], "r²SCAN-D4": [-18.2, -12.7, -8.9], "ωB97M(2)": [-19.7, -14.0, -10.0], "CCSD(T)": [-19.3, -13.6, -9.7]}}}}, "simulated_growth": {"about": "Simulated every 25 °C. Growth is the metal's atoms a nm² in the last cycle, and counts from 0.15. It's unlimited, as in chemical vapour deposition, if it's over 30 or if a dose of the precursor by itself still deposits over a quarter as much after 200 to 1,900 s of it, on the shared steps, which lack any traps or routes that this cycle's add. That deposit may then still be changing, by tenfold or more. What one reactant deposits otherwise is named at about that share, and etching is a net loss of the metal. Such rates assume an endless supply of gas. Self-limited growth needn't be saturated, since the cycle may clear the residues that stop a reactant by itself. A window is where growth is self-limited, the metal's share of the deposit is within 9 at.% of the film's, the precursor doesn't go on depositing with its residues, and no foreign solid is named. One is named only if it's favoured at the end of every dose (in unlimited growth, of the precursor's), among the elements and the incomplete set of compounds, nearly all binary, that were calculated. The face also has to hold over one atom a nm² of each of its foreign elements, even if only in whole ligands, so a solid may be favoured within a window too. Of several, the one that gains most for each of its atoms is named, though another may be more stable. Where the cycles swing, and no solid passes that test in all of them, one that passes it in over half of them is named. Wherever growth passed those tests as self-limited, up to five cycles were also run with the precursor's dose 100 times as long, and likewise with that of any co-reactant with Al or Zn. The precursor's part of a deposit is its metal, and that co-reactant's is all the rest. Unless that part was then under 4.5 atoms a nm², or under 7.5 times the usual growth, whole runs followed with the dose 10 and 100 times as long, and one that swings gives its mean. A rise from one length to the next is steep if each usual dose's length adds over 0.15 atoms a nm², and over a quarter of the usual growth. Growth doesn't count as self-limited where that part passes 45 atoms a nm² (80 for the precursor on a metal, with a co-reactant of Si or B, or with one of Al or Zn where the precursor alone deposits under 0.15) with or after a steep rise, even if it then levels off. Where the hundredfold dose gave under 45, but over 13.5 and over 22.5 times the usual growth, a dose 1,000 times as long was run too, which counts only if its own rise is steep. All those runs start from the clean face, which a longer dose can poison sooner, so a rise can be missed. The amounts are given up to 400 °C, and not for the further runs. All four functionals put every checked deposition from a halide, a carbonyl or RuO4 too far uphill, by about half of its enthalpy's mean size, so a lack of growth, or etching, may be false even where they agree.", "doubt": "Any metal from the precursor by itself grows at this compound face's rates, though it would soon cover the face, so such growth may be false. As the precursor lands, a ligand already lets go of much of its hold on the metal, so its binding includes that, and its first barriers aren't those of the whole molecule. Whether a search finds such a form is partly chance, and can make similar precursors' binding differ by over 2 eV. The precursor's carbon has no sink in the model's main runs, so any that stays shuts the face, and limits the growth by assumption. A lack of deposition by the precursor alone, or a window's upper end, is therefore no sign that it's stable. In the other limit, if its carbon can also become graphite with no barrier, which may be too easy, the precursor alone first goes on depositing at 225 °C in rev-vdW-DF2. Only bare C atoms and chains become graphite, so any other fragments can jam the face, and delay that by over 100 K. Growth counts as self-limited at 200 to 225 °C in optB88-vdW, though it's unlimited at a lower temperature. Only thresholds tell the two apart, so it may still rise in step with the dose. At 200 °C in RPBE, where no growth is given, Ir starts to deposit within 200 more cycles, though perhaps not as the pure film. A functional was run so long at one temperature at most, so growth may start late at others too. At 175 °C in rev-vdW-DF2 the cycles don't settle, but swing, and their mean is given. Such swings need the model's uniform layer, and may not be real.", "rev-vdW-DF2": {"outcomes": {"50 to 75 °C": "no growth of IrSi", "100 to 150 °C": "no growth of IrSi, with solid C favoured", "175 °C": "growth, with solid C favoured; the deposit rises steeply with a longer dose of Ir(Me-amd)(CO)2, to several layers", "200 to 225 °C": "unlimited growth, with solid C favoured", "250 to 650 °C": "unlimited growth, off the film's composition, with solid C favoured"}, "°C": [100, 150, 200, 250, 300, 350, 400], "Ir in a cycle": [0, 0.033, 0.16, 12, 120, 730, 3200], "Si in a cycle": [0, 0.033, 0.16, 1.4, 4.0, 8.6, 20], "Ir from the precursor alone, with no sink for its carbon": [0, 0.0086, 0.081, 12, 120, 730, 3200], "Ir from the precursor alone, if its residues can form solids, and its carbon graphite, with no barrier": [0, 0.0086, 0.081, 12, 120, 730, 3200], "atoms a nm² in a cycle with longer doses of Ir(Me-amd)(CO)2": {"175 °C": {"times as long": [1, 10, 100, 1000], "Ir": [0.21, 0.31, 21, 220], "Si": [0.15, 0.31, 0.42, 0.46]}}, "where_the_layer_swings_from_cycle_to_cycle_so_that_the_last_ones'_mean_is_given": "175 °C", "C left in broken ligands by its first dose": [10, 12, 12, 4.5, 0.33, 0.098, 0.043], "at_150_°C_where_the_cycles_give_no_growth": {"left_on_each_nm2": {"Ir(CO)2*": 3.2, "SiCl2*": 1.6, "Cl*": 1.4, "H*": 1.1}, "most_limiting_step": "CO* → CO(g), in the dose and purge of Ir(Me-amd)(CO)2. Its barrier on the bare face is 1.51 eV. Made ten times faster both ways, it raises the growth a few cycles later from 0.033 to 0.069, the most of 22 tried that pile up no residue. Over the last 20 of 200 more cycles the mean growth is 0.083 with that haste, and 0.033 without."}}, "r²SCAN+rVV10": {"outcomes": {"50 to 225 °C": "no growth of IrSi", "250 °C": "no growth of IrSi, with solid C favoured", "275 to 350 °C": "unlimited growth, with solid C favoured", "375 to 650 °C": "unlimited growth, off the film's composition, with solid C favoured"}, "°C": [100, 150, 200, 250, 300, 350, 400], "Ir in a cycle": [0, 0, 0, 0.069, 1.1, 7.0, 29], "Si in a cycle": [0, 0, 0, 0.07, 1.1, 7.1, 10], "Ir from the precursor alone, with no sink for its carbon": [0, 0, 0, 0.027, 0.55, 5.1, 29], "Ir from the precursor alone, if its residues can form solids, and its carbon graphite, with no barrier": [0, 0, 0, 0.027, 0.55, 5.1, 29], "C left in broken ligands by its first dose": [5.4, 2.5, 0.71, 0.87, 1.1, 0.28, 0.25], "at_250_°C_where_the_cycles_give_no_growth": {"left_on_each_nm2": {"SiCl2*": 4.2, "Ir(CO)*": 3.1, "H*": 1.9, "Ir(CO)2*": 1.3}, "most_limiting_step": "Ir(CO)* → Ir* + CO*, in the dose and purge of SiH2Cl2. Its barrier on the bare face is 1.62 eV. Made ten times faster both ways, it raises the growth a few cycles later from 0.069 to 0.2, the most of 23 tried that pile up no residue. Over the last 20 of 200 more cycles the mean growth is 0.2 with that haste, and 0.069 without. It makes a bare adatom, which real growth may not need."}}, "optB88-vdW": {"outcomes": {"50 to 75 °C": "no growth of IrSi", "100 to 150 °C": "no growth of IrSi, with solid C favoured", "175 °C": "unlimited growth, off the film's composition, with solid C favoured", "200 to 225 °C": "self-limited growth, off the film's composition, with solid C favoured", "250 °C": "growth, off the film's composition, with solid C favoured; the deposit rises steeply with a longer dose of Ir(Me-amd)(CO)2, to several layers", "275 to 525 °C": "unlimited growth, off the film's composition, with solid C favoured", "550 to 575 °C": "the equations couldn't be integrated", "600 to 650 °C": "unlimited growth, off the film's composition, with solid C favoured"}, "°C": [100, 150, 200, 250, 300, 350, 400], "Ir in a cycle": [0.015, 0.11, 0.63, 11, 420, 2700, 13000], "Si in a cycle": [0, 0.0078, 0.14, 0.33, 0.91, 3.8, 16], "Ir from the precursor alone, with no sink for its carbon": [0, 0.1, 0.078, 1.2, 290, 2700, 13000], "Ir from the precursor alone, if its residues can form solids, and its carbon graphite, with no barrier": [0, 0.1, 0.078, 1.2, 290, 2700, 13000], "atoms a nm² in a cycle with longer doses of Ir(Me-amd)(CO)2": {"200 °C": {"times as long": [1, 10, 100], "Ir": [0.63, 0.51, 7.7], "Si": [0.14, 0.1, 0.14]}, "225 °C": {"times as long": [1, 10, 100], "Ir": [9.7, 14, 180], "Si": [0.28, 0.21, 0.24]}, "250 °C": {"times as long": [1, 10, 100], "Ir": [11, 86, 1200], "Si": [0.33, 0.38, 0.38]}}, "still_changing_in_the_last_cycle": "150 to 200 °C", "earlier_cycles_that_did_grow_where_the_last_doesn't,_if_ten_or_more": {"150 °C": 66}, "C left in broken ligands by its first dose": [9.2, 13, 16, 7.0, 3.9, 0.28, 0.23], "at_150_°C_where_the_cycles_give_no_growth": {"left_on_each_nm2": {"Cl*": 7.4, "Ir(CO)2*": 2.7, "CN*": 0.91, "Ir(CO)*": 0.5}, "most_limiting_step": "Ir(Me-amd)(CO)* → Ir(Me-amd)* + CO*, in the dose and purge of SiH2Cl2. Its barrier on the bare face is 1.20 eV. Made ten times faster both ways, it raises the growth a few cycles later from 0.11 to 0.62, the most of 21 tried that pile up no residue. Over the last 20 of 200 more cycles the mean growth is 0.58 with that haste, and 0.1 without."}}, "RPBE": {"outcomes": {"50 to 100 °C": "no growth of IrSi", "125 to 200 °C": "no growth of IrSi, with solid C favoured", "225 to 525 °C": "unlimited growth, off the film's composition, with solid C favoured", "550 to 650 °C": "unlimited growth, off the film's composition"}, "°C": [100, 150, 200, 250, 300, 350, 400], "Ir in a cycle": [0, 0.082, 0.012, 4.5, 5.7, 9.8, 27], "Si in a cycle": [0, 0, 0, 0, 0.06, 0.27, 1.2], "Ir from the precursor alone, with no sink for its carbon": [0, 0.075, 0.31, 4.4, 4.4, 8.2, 27], "Ir from the precursor alone, if its residues can form solids, and its carbon graphite, with no barrier": [0, 0.075, 0.31, 4.4, 4.4, 8.2, 27], "still_changing_in_the_last_cycle": "200 °C", "C left in broken ligands by its first dose": [1.3, 5.8, 4.9, 0.054, 0, 0, 0], "at_200_°C_where_the_cycles_give_no_growth": {"left_on_each_nm2": {"Ir(CO)*": 4.8, "Cl*": 4.2, "SiN(C(CH3)(NCH3))(CH3)*": 0.57}, "Ir in a cycle, as the mean of the last 20 of 200 more": 0.22, "most_limiting_step": "Ir(Me-amd)(CO)* → Ir(Me-amd)* + CO*, in the dose and purge of SiH2Cl2. Its barrier on the bare face is 1.25 eV. Made ten times faster both ways, it raises the growth a few cycles later from 0.012 to 2.8, the most of 8 tried that pile up no residue. Over the last 20 of 200 more cycles the mean growth is 2.8 with that haste, and 0.22 without."}}, "rev-vdW-DF2, if every adsorbate crowds every other": {"50 °C": "no growth of IrSi", "75 to 150 °C": "no growth of IrSi, with solid C favoured", "175 °C": "self-limited growth, off the film's composition, with solid C favoured", "200 °C": "growth, off the film's composition, with solid C favoured; the deposit rises steeply with a longer dose of Ir(Me-amd)(CO)2, to several layers", "225 to 650 °C": "unlimited growth, off the film's composition, with solid C favoured"}, "rev-vdW-DF2, if a metal atom can join or leave the film with one halogen, as at a kink": {"50 to 75 °C": "no growth of IrSi", "100 to 150 °C": "no growth of IrSi, with solid C favoured", "175 °C": "growth, with solid C favoured; the deposit rises steeply with a longer dose of Ir(Me-amd)(CO)2, to several layers", "200 to 225 °C": "unlimited growth, with solid C favoured", "250 to 650 °C": "unlimited growth, off the film's composition, with solid C favoured"}}, "one_simulated_cycle": {"about": "The mean of the last 25 of the 100 cycles, which swing, of rev-vdW-DF2's simulation at 175 °C, on each nm². Only the largest amounts are given.", "doses": [{"dose": "Ir(Me-amd)(CO)2", "gases_given_off_less_taken_up": {"Ir(Me-amd)(CO)2(g)": -0.23, "CO(g)": 0.21, "HCl(g)": 0.1, "CH2NH(g)": 0.065, "CH3CHNCH3(g)": 0.029, "CH3NCCH2(g)": 0.022, "HCN(g)": 0.013}, "left_after_its_purge": {"Cl*": 5.8, "Ir(CO)2*": 2.9, "Ir(CO)*": 1.0, "SiClN(C(CH3)(NCH3))(CH3)*": 0.34, "H*": 0.33, "SiCl2*": 0.15}, "change_in_solids": {}}, {"dose": "SiH2Cl2", "gases_given_off_less_taken_up": {"CO(g)": 0.21, "HCl(g)": 0.21, "SiH2Cl2(g)": -0.15, "CH3CHNCH3(g)": 0.13, "CH2NH(g)": 0.083, "HCN(g)": 0.051, "CH3NCCH2(g)": 0.034}, "left_after_its_purge": {"Cl*": 5.6, "Ir(CO)2*": 2.8, "Ir(CO)*": 0.79, "H*": 0.55, "SiCl2*": 0.47, "Ir(Me-amd)(CO)*": 0.18}, "change_in_solids": {"IrSi(s)": 0.12}}]}, "simulated_window_up_to_400_°C": {"rev-vdW-DF2": "none", "r²SCAN+rVV10": "none", "optB88-vdW": "none", "RPBE": "none", "agreement": "No functional has one.", "rev-vdW-DF2, if every adsorbate crowds every other": "none", "rev-vdW-DF2, if a metal atom can join or leave the film with one halogen, as at a kink": "none", "self-limited growth, without the window's other conditions": {"rev-vdW-DF2": "none", "r²SCAN+rVV10": "none", "optB88-vdW": "200 to 225 °C", "RPBE": "none"}}}